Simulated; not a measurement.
{"formula": "Cs4Sc6CCl13", "space_group": "I4_1/amd", "property": "band gap", "method": {"name": "HSE06, without phonons or spin–orbit coupling", "program": "dft", "known_error": "We have no test on such magnets, and in our tests on 44 magnetic insulators of 3d metals HSE06 missed the measured gap by 0.7 eV on average."}, "notes": ["The least direct gap is taken within one spin.", "Coordinates of k are in the reciprocal axes of the conventional cell.", "The remaining notes are on the crystal's structure and ground state.", "Without a U, r²SCAN+rVV10 can turn an insulating oxide or halide with moments into a metal.", "r²SCAN+rVV10 can give a metal moments that are too large, or that the real one lacks, and can choose the wrong order."], "caution": "The crystal's structure or ground state is in some doubt; see the notes after the results.", "values": {"band_gap_eV": 0.31, "gap_type": "indirect, but nearly direct", "valence_top_at": "zone-boundary point k = (1, 0, 0)", "conduction_bottom_at": "Γ", "least_direct_gap_eV": 0.33, "least_direct_gap_at": "Γ", "sizes_of_the_largest_moments_within_atomic_spheres_μB": {"Sc": 0.12}}, "structure": {"origin_choice": 2, "cell": {"a": 15.16, "c": 10.301}, "sites": [["Cs", "16g", 0.3422, 0.5922, 0.875], ["Sc", "8e", 0, 0.25, 0.0923], ["Sc", "16h", 0, 0.1024, 0.8764], ["C", "4a", 0, 0.75, 0.125], ["Cl", "4b", 0, 0.25, 0.375], ["Cl", "16g", 0.1682, 0.4182, 0.875], ["Cl", "16h", 0, 0.0811, 0.6258], ["Cl", "16h", 0, 0.0817, 0.1259]], "relaxed_in": "r²SCAN+rVV10", "starting_structure": "a calculated one from the Materials Project"}, "ground_state": {"method": "r²SCAN+rVV10", "program": "dft", "energy_above_hull_meV_per_atom": 0, "band_gap_eV": 0.0, "magnetic_order": "ferromagnetic", "kind_of_order_is_decided_in_this_method": false}, "notes_on_the_results": {"notes": ["Both edges belong to the minority spin.", "The remaining notes are on the crystal's structure and ground state.", "The magnetic order is undecided, since the lowest states are too close to rank with confidence.", "The ground state's Fermi level lies about 0.2 eV below a gap of about 0.3 eV, with 2 holes between them for every 48 atoms."]}, "run_times": {"this_property": ["HSE06 single point with band energies, 3 runs (48 atoms, 2×2×2 k-mesh, bands at 3 k-points, spin-polarised): 69 s to 1.9 min each on 32 vCPUs (AMD EPYC), summing to 4.3 min."]}}